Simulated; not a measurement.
{"formula": "Sr4RuO6", "space_group": "R-3c", "property": "lattice thermal conductivity", "of": {"temperature_K": 300}, "method": {"name": "the phonons' Boltzmann equation with three-phonon, four-phonon and isotope scattering but none by spins, and wave-like tunnelling between branches, on forces from r²SCAN", "program": "The DFT code, phono3py 4.13 and FourPhonon 1.3, with our own scripts for the force constants", "known_error": "In our test of r²SCAN near 300 K on 44 crystals that are bonded in three dimensions, it lay typically 13% above single crystals' measured values and 50% above polycrystals', and one in ten was off by a factor of 2. None of those was a metal or a magnet, or held hydrogen."}, "notes": ["The crystal is taken as perfectly ordered, and any mixing of its elements on one kind of site, as in a solid solution, would usually lower the conductivity, and greatly if their masses differ widely.", "The conductivity is a mean over directions, for the perfect lattice as it is at 0 K, whether or not that survives to this temperature.", "The force constants were fitted to the forces in 64 randomly displaced supercells, with Born charges found by perturbation theory with PBEsol+U, on the crystal as relaxed in that, with a U of 3.5 eV on Ru.", "The forces are those of the antiferromagnetic state that was calculated, at 0 K. Heat that the spins carry is left out, and so is their scattering of phonons. That scattering would lower the lattice's part, above all where the spins are disordered. In our test at 300 K, MnF₂, MnO and MnTe, and NiO and Fe₂O₃ with a U, came out at 0.7 to 1.4 times their measured conductivities, but Cr₂O₃ at 3.4 times.", "The strongest bonds set the cubic forces' share, which says little of a loosely held atom.", "The carriers' medians are weighted by the heat that each mode carries, and that of the free path needn't be the product of the other two. These medians follow whichever modes still carry the heat, so more scattering can raise them.", "Branches are counted from the lowest at each wavevector.", "The phonons' mesh has 375 wavevectors, and a listed mode's share of the heat is that of all its equivalent wavevectors together. The modes nearest Γ also stand for the longer waves that the mesh misses, so their shares, and those of the lowest frequencies, depend on the mesh.", "Tunnelling between branches is in the conductivity, and is left out of the shares of the heat and of the medians.", "The grains' walls are taken to scatter every phonon. The values by axis within one grain have the bulk crystal's tunnelling.", "An element's sites are numbered in the order in which the structure lists them.", "The heat capacity and the diffusivity too are the vibrations' alone.", "Wavevectors q are in the reciprocal axes of the conventional cell.", "The remaining notes are on the crystal's structure and ground state.", "r²SCAN can choose the wrong magnetic order, or give one to a crystal that really has none."], "caution": "The crystal's structure or ground state is in some doubt; see the notes after the results.", "values": {"conductivity_W_per_m_K": 4.3, "conductivity_by_axis_W_per_m_K": {"a": 3.9, "b": 3.9, "c": 5.0}, "isotopically_pure_conductivity_W_per_m_K": 4.3, "conductivity_in_100_nm_grains_W_per_m_K": 3.2, "conductivity_by_axis_within_one_100_nm_grain_W_per_m_K": {"a": 2.9, "b": 2.9, "c": 3.8}, "frequency_below_which_heat_is_carried_in_100_nm_grains_cm-1": {"50%": 79, "90%": 236}, "percent_of_heat_by_the_lowest_three_branches_in_100_nm_grains": 57, "lattice_thermal_diffusivity_mm2_per_s": 1.8, "isochoric_heat_capacity_MJ_per_m3_K": 2.37, "heat_carriers": {"median_free_path_nm": 27, "median_speed_km_per_s": 2.9, "median_lifetime_ps": 7.0, "percent_of_heat_capacity_that_carries_half_the_heat": 0.91}, "frequency_below_which_heat_is_carried_cm-1": {"50%": 65, "90%": 203}, "percent_of_heat_by_frequency_cm-1": {"0 to 50": 37, "50 to 100": 37, "100 to 150": 11, "150 to 200": 4, "200 to 250": 4, "250 to 300": 1, "300 to 350": 1, "over 350": 5}, "percent_of_heat_by_branch": {"1": 21, "2": 21, "3": 25, "4": 3, "5": 5, "6": 1, "7 to 66": 24}, "modes_that_carry_the_most_heat": [{"branch": 3, "at": "q = (1/5, 0, 0)", "equivalent_wavevectors": 6, "frequency_cm-1": 42, "speed_km_per_s": 5.3, "lifetime_ps": 22, "percent_of_heat": 6.5}, {"branch": 1, "at": "q = (1/5, 0, 0)", "equivalent_wavevectors": 6, "frequency_cm-1": 23, "speed_km_per_s": 2.9, "lifetime_ps": 46, "percent_of_heat": 4.0}, {"branch": 3, "at": "q = (0, 0, 1/5)", "equivalent_wavevectors": 2, "frequency_cm-1": 36, "speed_km_per_s": 6.2, "lifetime_ps": 32, "percent_of_heat": 3.0}, {"branch": 3, "at": "q = (1/5, 0, 1/5)", "equivalent_wavevectors": 6, "frequency_cm-1": 55, "speed_km_per_s": 5.5, "lifetime_ps": 12, "percent_of_heat": 3.0}, {"branch": 2, "at": "q = (1/5, 0, 0)", "equivalent_wavevectors": 6, "frequency_cm-1": 26, "speed_km_per_s": 3.2, "lifetime_ps": 26, "percent_of_heat": 2.8}, {"branch": 3, "at": "q = (0, 1/5, 1/5)", "equivalent_wavevectors": 6, "frequency_cm-1": 54, "speed_km_per_s": 5.4, "lifetime_ps": 10, "percent_of_heat": 2.5}, {"branch": 3, "at": "q = (1/5, 1/5, 1/5)", "equivalent_wavevectors": 12, "frequency_cm-1": 78, "speed_km_per_s": 4.7, "lifetime_ps": 7.0, "percent_of_heat": 2.1}, {"branch": 1, "at": "q = (0, 1/5, 1/5)", "equivalent_wavevectors": 6, "frequency_cm-1": 30, "speed_km_per_s": 3.1, "lifetime_ps": 26, "percent_of_heat": 2.1}], "heat_capacity_weighted_anharmonic_linewidth_percent_of_frequency": 2.1, "cubic_forces_at_classical_thermal_displacements_percent_of_harmonic": 15, "four_phonon_percent_of_heat_carrying_phonons_scattering": 5, "tunnelling_percent_of_conductivity": 11}, "structure": {"cell": {"a": 9.791, "c": 11.758}, "sites": [["Sr", "6a", 0, 0, 0.25], ["Sr", "18e", 0.3639, 0, 0.25], ["Ru", "6b", 0, 0, 0], ["O", "36f", 0.0275, 0.1842, 0.4018]], "relaxed_in": "r²SCAN", "starting_structure": "a calculated one from the Alexandria database"}, "ground_state": {"method": "r²SCAN", "program": "dft", "energy_above_hull_meV_per_atom": 0, "magnetic_order": "antiferromagnetic"}, "notes_on_the_results": {"notes": ["The conductivity would be 4% higher without four-phonon scattering, and unchanged in the relaxation-time approximation.", "Our own correction for the longest sound waves, which phono3py's mesh samples poorly, gives 12% of the conductivity.", "Tunnelling isn't calculated again for the mean values without four-phonon scattering, with one isotope of each element and in grains, but is held at 0.45 W/(m K).", "By the fitted force constants, the lowest optical mode at Γ is 85 cm⁻¹, moving the atoms mostly perpendicular to c, with 88% of its kinetic energy on Sr (60% on Sr1 and 28% on Sr2) and 12% on O; and the lowest mode of the waves that double the cell, at q = (1/2, 0, 1/2), is 64 cm⁻¹, moving the atoms mostly perpendicular to c, with 78% of its kinetic energy on Sr (51% on Sr2 and 27% on Sr1) and 12% on O.", "A separate calculation of its harmonic spectrum, by frozen waves, found no imaginary mode at its own wavevectors.", "The remaining notes are on the crystal's structure and ground state.", "Without a U, the gap in r²SCAN of a compound with moments on an open d shell can be several times too narrow.", "The ground state leaves out spin–orbit coupling, which is strong on Ru, and can change or remove the moments, and with them the order and any gap."]}, "run_times": {"this_property": ["Drawing of randomly displaced supercells: 3 s on 4 vCPUs (AMD EPYC).", "r²SCAN single point, 68 runs (spin-polarised): from 19 s (88 atoms, 4 k-points) to 2.7 min (110 atoms, 12 k-points) on 16 vCPUs (AMD EPYC), summing to 72 min.", "PBEsol+U single point, 4 runs (22 atoms, spin-polarised): from 7 s to 16 s (both of those: 32 k-points) on 4 vCPUs (AMD EPYC), summing to 39 s.", "PBEsol+U single point (22 atoms, 128 k-points, spin-polarised): 12 s on 16 vCPUs (AMD EPYC).", "PBEsol+U search for the lowest filling of the orbitals, 2 runs (22 atoms, 3×3×3 k-mesh, spin-polarised, light settings): 12 s to 2.0 min each on 4 vCPUs (AMD EPYC).", "PBEsol+U relaxation (22 atoms, 32 k-points, spin-polarised, 5 steps): 9 s on 16 vCPUs (AMD EPYC).", "PBEsol+U single point with band energies, 2 runs (22 atoms, 128 k-points, spin-polarised): 12 s (bands at 13 k-points) and 26 s (bands at 55 k-points) on 16 vCPUs (AMD EPYC).", "PBEsol+U DFPT permittivity and Born charges with their ground state (22 atoms, 108 k-points, 144-point k-mesh for the field's response in a reduced basis, spin-polarised): 5.8 min on 16 vCPUs (AMD EPYC).", "phono3py and FourPhonon, phonon Boltzmann transport with three-phonon scattering and randomly sampled four-phonon processes, after a fit of force constants to given forces (22 atoms, 375 three-phonon q-points): 4.8 min on 16 vCPUs (Intel Xeon).", "Together these used 22 vCPU-hours."]}}